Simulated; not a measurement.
{"formula": "Eu2TeF2", "space_group": "I4/mmm", "property": "magnetocrystalline anisotropy and orbital moments", "method": {"name": "r²SCAN with spin–orbit coupling, in the projected form, by second variation, and then self-consistently", "program": "dft", "known_error": "On insulators of Gd and Eu in our tests, the results that passed our checks missed the measured anisotropy by up to 0.4 meV for each such atom. r²SCAN has no unique form for spins that can tilt. On 60 random magnets with small cells, in the DFT code but with older PAW data and coarser k-meshes, the spin–orbit part in its multicollinear form, which we trust less, differed from the projected form's by a median of 21%, and had the other sign for 6."}, "notes": ["These values belong to the calculated collinear order, which may well not be the real one, and another order would have others.", "A half-filled f shell has next to no orbital moment, so its own anisotropy is small. In our tests on gadolinium and on compounds of it and of europium, the results that passed our checks missed the measured anisotropy by up to 0.4 meV for each such atom in insulators, in r²SCAN, and by up to 1.8 in metals, in PBEsol. Semilocal functionals put europium's filled f levels too high, so where they come near the Fermi level the miss can be larger. In our tests on its compounds they mostly came so near that no result passed them.", "The anisotropy is for 0 K, and includes the dipolar energy. We haven't tested the orbital moments against measurements.", "The remaining notes are on the crystal's structure and ground state.", "r²SCAN can make the volume of a compound of divalent Eu 5% too small.", "r²SCAN puts europium's filled 4f states too high, so the real gap may be much wider than r²SCAN's.", "The ground state's two gaps alone don't show whether spin–orbit coupling has inverted the bands.", "With spin–orbit coupling a gap in r²SCAN is usually too narrow, unless the bands are inverted, so it needn't be nearer the real one than the gap without.", "r²SCAN can choose the wrong magnetic order, or give one to a crystal that really has none."], "caution": "The crystal's structure or ground state is in some doubt; see the notes after the results.", "values": {"anisotropy_constant_MJ_per_m3": -3.01, "anisotropy_energy_meV_per_magnetic_atom": -1.0, "easy_plane_at_right_angles_to": "c", "direction_is_clear_of_the_known_error": true, "field_that_turns_it_out_of_the_plane_T": 5.1, "spin_magnetisation_T": 1.47, "orbital_moments_μB": {"spins along c": {"Eu": -0.012, "Te": 0.005}, "spins along a": {"Eu": -0.028, "Te": 0.005}}}, "structure": {"cell": {"a": 4.115, "c": 13.064}, "sites": [["Eu", "4e", 0, 0, 0.3572], ["Te", "2a", 0, 0, 0], ["F", "4d", 0, 0.5, 0.25]], "relaxed_in": "r²SCAN", "starting_structure": "a calculated one, made by putting other elements into a structure from the Materials Project or the Crystallography Open Database and relaxing it with the learned potential PET-OMat"}, "ground_state": {"method": "r²SCAN", "program": "dft", "energy_above_hull_meV_per_atom": 3, "magnetic_order": "ferromagnetic", "kind_of_order_is_decided_in_this_method": false}, "notes_on_the_results": {"notes": ["Spin–orbit coupling is added to the collinear state by second variation, and then self-consistently. In r²SCAN the spin moments within atomic spheres are Eu 6.75, Te −0.06 μB. Without spin–orbit coupling, and on a rough k-mesh, the gap is about 0.7 eV. With the coupling, the narrowest in the self-consistent runs is 0.26 eV.", "The spins lie in the plane at right angles to c. Along c they cost 1.04 meV per magnetic atom more, so K = −3.01 MJ/m³, to within about 0.02 from the k-points and their smearing.", "In meV per magnetic atom, the energy along a less that along c is made of −0.96 from spin–orbit coupling in second variation, −0.10 from making it self-consistent and +0.02 from the dipolar fields between the atoms (without a sample's shape). Half the change in each element's spin–orbit energy is Eu −1.00, Te −0.01, F +0.00. That splits what two elements cause together equally between them, and would add up to the first part if second order were exact.", "Orbital moments are means over a site's atoms, projected on orthogonalised (Löwdin) atomic orbitals, in second variation, and positive where parallel to the atom's spin.", "As a magnet it has no easy axis, and so no magnetic hardness.", "The dipolar part is summed over the spin density of the run without spin–orbit coupling. It leaves out each atom's field on itself, taking an atom to be all the points that lie nearest to it.", "In its projected form, r²SCAN sees the spin density only along the direction that is being tested, so a tilt of the spins away from that direction has no exchange field.", "The finest k-mesh has 1,176 points, with a smearing of 0.05 eV. The directions are compared by their free energies at that smearing. The PAW data and the cutoff, of 627 eV, are the defaults of the DFT code.", "The remaining notes are on the crystal's structure and ground state.", "The magnetic order is undecided, since the lowest states are too close to rank with confidence.", "The gap depends on the order: in r²SCAN and on the same k-points, another state, with opposed spins and no net moment, has a gap that is 0.19 eV wider."]}, "run_times": {"this_property": ["r²SCAN single point (5 atoms, 147 k-points, spin-polarised): 6 s on 8 vCPUs (Intel Xeon).", "NumPy and SciPy, dipolar sum over the spin density: 2 s on 8 vCPUs (Intel Xeon).", "r²SCAN single point with force-theorem magnetic anisotropy, continued from the converged state (5 atoms, 147 k-points, 1,176-point k-mesh for the non-self-consistent bands, spin-polarised): 32 s on 8 vCPUs (Intel Xeon).", "r²SCAN+SOC single point, 2 runs (5 atoms, 1,176 k-points, non-collinear): 47 to 85 s each on 8 vCPUs (Intel Xeon).", "Together these used 23 vCPU-minutes."]}}